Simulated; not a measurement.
{"formula": "Co3Sn2S2", "space_group": "R-3m", "property": "surface energy and work function", "of": {"face": "(1 0 -1 1)", "terminations": ["CoSn, with S at 0.96 Å beneath it as cut", "S, with Co2Sn at 1.23 Å beneath it as cut"]}, "method": {"name": "r²SCAN on a slab", "program": "dft", "known_error": "In our r²SCAN tests on four faces of Fe and Ni, work functions were 0.25 to 1.0 eV too low, and Fe's mean surface energy matched measurement; other magnets' are untested."}, "notes": ["Those differ slightly, which adds to the error of any difference between the runs, and can by itself fail a check.", "The slab was started in the crystal's magnetic order, and no other was tried at the face.", "The surface stress is rough: in our test on one face of a metal, it went from 0.8 to 1.9 N/m with the mesh and the thickness.", "The moments are sizes, for each element's outermost atoms, however deep those lie. Each is within a sphere whose radius is about 0.4 of its atom's shortest bond, so a change in that bond at the face changes the value by that alone.", "The cut breaks 12.1 Co–Sn (2.66 to 2.68 Å), 8.1 Co–Co (2.68 Å), 4.0 Co–S (2.14 Å) and 4.0 Sn–S (2.86 Å) bonds per nm², besides 8.1 Sn–S (3.17 Å) contacts, for the two new faces together.", "The slab's two sides differ, so its energy and stress are their means, and any pair of numbers is in the order of the terminations.", "The slab is bare and stoichiometric. A learned potential (PET-OMat) chose its cut and starting positions, from which r²SCAN relaxed it, with its middle held. A reconstruction may have been missed, and no other thickness was tried.", "The values leave out spin–orbit coupling.", "The remaining notes are on the crystal's structure and ground state.", "r²SCAN can give a metal moments that are too large, or that the real one lacks, and can choose the wrong order.", "r²SCAN puts the magnetic metals Cr, Fe and Co too low in energy beside many of their compounds, so this crystal's energy above the hull may be too high."], "caution": "The crystal's structure or ground state is in some doubt; see the notes after the results.", "structure": {"cell": {"a": 5.362, "c": 13.012}, "sites": [["Co", "9d", 0.5, 0, 0.5], ["Sn", "3a", 0, 0, 0], ["Sn", "3b", 0, 0, 0.5], ["S", "6c", 0, 0, 0.2805]], "relaxed_in": "r²SCAN", "starting_structure": "a measured one from the Crystallography Open Database", "slab": {"atoms": 21, "thickness_A": 13.1, "surface_cell": {"a": 5.33, "b": 5.33, "gamma": 119.6}}}, "values": {"mean_surface_energy_J_per_m2": 1.15, "work_function_eV": [4.28, 5.5], "mean_tensile_surface_stress_averaged_over_directions_N_per_m": 0.9, "outer_atoms_move_out_from_slab_middle_A": [{"Sn": -0.02, "Co": -0.11}, {"S": 0.1}], "moment_within_spheres_of_topmost_atoms_μB": [{"Co": 1.66}, {"Co": 0.89}], "their_moment_within_spheres_in_the_crystal_μB": [{"Co": 0.44}, {"Co": 0.44}]}, "ground_state": {"method": "r²SCAN", "program": "dft", "energy_above_hull_meV_per_atom": 20, "magnetic_order": "ferromagnetic", "kind_of_order_is_decided_in_this_method": false}, "notes_on_the_results": {"notes": ["Another cut of this face gives 1.03 J/m².", "The remaining notes are on the crystal's structure and ground state.", "The magnetic order is undecided, since the lowest states are too close to rank with confidence."]}, "run_times": {"this_property": ["The learned potential PET-OMat, first guess at the structure, which DFT may not use (7 atoms): 10 s on 4 vCPUs (AMD EPYC).", "The learned potential PET-OMat, screening and relaxations of candidate slabs, 3 runs (at most 96 atoms): from 51 s (1 face) to 3.1 min (12 faces) on 16 vCPUs (AMD EPYC), summing to 5.0 min.", "r²SCAN relaxation in a fixed cell, 3 runs (spin-polarised, cell with vacuum): from 26 s (21 atoms, 49 k-points, 4 steps) to 2.4 min (42 atoms, 28 k-points, 6 steps) on 16 vCPUs (AMD EPYC), summing to 4.5 min.", "r²SCAN single point, 7 runs (spin-polarised): from 26 s (21 atoms, 121 k-points, cell with vacuum) to 4.3 min (42 atoms, 66 k-points, cell with vacuum) on 16 vCPUs, summing to 13 min.", "r²SCAN single point (7 atoms, 1,815 k-points, spin-polarised): 94 s on 4 vCPUs (Intel Xeon Platinum 8488C).", "r²SCAN relaxation in a fixed cell, with its SCF unconverged (42 atoms, 28 k-points, spin-polarised, cell with vacuum): 16 min on 16 vCPUs (AMD EPYC).", "r²SCAN relaxation in a fixed cell (42 atoms, 28 k-points, spin-polarised, cell with vacuum, 5 steps): 5.5 min on one H100 GPU.", "r²SCAN relaxation in a fixed cell (21 atoms, 49 k-points, spin-polarised, cell with vacuum, 8 steps): 13 min on 16 vCPUs (AMD EPYC).", "r²SCAN single point, 2 runs (spin-polarised, cell with vacuum): 4.8 min (21 atoms, 121 k-points) and 45 min (42 atoms, 66 k-points) on 16 vCPUs.", "Together these used 27 vCPU-hours and 5.5 min of an H100.", "These runs were for 5 cuts of its faces together."]}}